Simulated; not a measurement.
{"formula": "AgPtF6", "space_group": "P-1", "property": "electric field gradients and quadrupole couplings", "method": {"name": "r²SCAN", "program": "dft", "known_error": "In our tests on 74 crystals, none a known magnet or with a U, 83 quadrupole couplings lay typically 10% from the measured ones, but small ones can be far off, and in four salts with nearly degenerate d orbitals Fe's Mössbauer splittings were mostly 1.6 to 3 times too large."}, "notes": ["The gradients are for atoms at rest. Vzz is the tensor's principal value of largest size. A site's number counts its element's sites in the structure's order.", "Spin–orbit coupling is left out, which can move the gradients at and beside Pt. In our tests it moved some heavy elements' by next to nothing, and Bi's in Bi₂Se₃ by over half.", "The gradients are those of the magnetic state, whose order, uneven filling of the orbitals or slight distortion can give a site a gradient or an asymmetry that the structure's symmetry forbids. Where it makes a site's atoms differ, the largest is given.", "The remaining notes are on the crystal's structure and ground state.", "The ground state's two gaps alone don't show whether spin–orbit coupling has inverted the bands.", "r²SCAN can choose the wrong magnetic order, or give one to a crystal that really has none."], "caution": "Some of these results are doubtful; see the notes after them.", "structure": {"cell": {"a": 5.01, "b": 5.062, "c": 10.192, "alpha": 77.09, "beta": 77.51, "gamma": 60.75}, "sites": [["Ag", "1a", 0, 0, 0], ["Ag", "1h", 0.5, 0.5, 0.5], ["Pt", "2i", 0.2017, 0.2872, 0.2497], ["F", "2i", 0.0791, 0.6649, 0.8676], ["F", "2i", 0.1353, 0.4329, 0.634], ["F", "2i", 0.1519, 0.9534, 0.3623], ["F", "2i", 0.2661, 0.6234, 0.1366], ["F", "2i", 0.4665, 0.9829, 0.8657], ["F", "2i", 0.4905, 0.228, 0.3666]], "relaxed_in": "r²SCAN", "starting_structure": "a calculated one from the Materials Cloud three-dimensional crystals database, as copied in the data set Massive Atomic Diversity"}, "values": {"sites": {"Ag1": {"Vzz_1e21_V_per_m2": -17.2, "asymmetry": 0.82, "Vzz_axis": "at 86° to its shortest bond (to F)"}, "Ag2": {"Vzz_1e21_V_per_m2": -18.9, "asymmetry": 0.18, "Vzz_axis": "at 83° to its shortest bond (to F)"}, "Pt": {"Vzz_1e21_V_per_m2": null}, "F1": {"Vzz_1e21_V_per_m2": 21.1, "asymmetry": 0.41}, "F2": {"Vzz_1e21_V_per_m2": 19.4, "asymmetry": 0.53}, "F3": {"Vzz_1e21_V_per_m2": 24.6, "asymmetry": 0.11}, "F4": {"Vzz_1e21_V_per_m2": 19.9, "asymmetry": 0.52}, "F5": {"Vzz_1e21_V_per_m2": 24.4, "asymmetry": 0.11}, "F6": {"Vzz_1e21_V_per_m2": 21.5, "asymmetry": 0.39}}}, "ground_state": {"method": "r²SCAN", "program": "dft", "energy_above_hull_meV_per_atom": 0, "magnetic_order": "ferromagnetic"}, "notes_on_the_results": {"notes": ["In 10²¹ V/m², Vzz comes out as +3.28 (asymmetry 0.90) at Pt. That isn't given as a value, since it's what is left of large parts that cancel, on which our codes have disagreed.", "By Löwdin's projections, Ag1's d orbitals hold 9.42 electrons, and dxy + dx²−y² − (dxz + dyz)/2 − dz² is −0.44, with z along the axis of Vzz; Ag2's d orbitals hold 9.42 electrons, and dxy + dx²−y² − (dxz + dyz)/2 − dz² is −0.49, with z along the axis of Vzz. These counts move charge from anions to cations, so they compare only between sites with like neighbours, and to about 0.03 electron. A positive imbalance makes Vzz more positive, but uneven p orbitals, which aren't counted, often outweigh it.", "Where the asymmetry is near 1, Vzz's sign and axis say little.", "The remaining notes are on the crystal's structure and ground state.", "Without a U, the gap in r²SCAN of a compound with moments on an open d shell can be several times too narrow."]}, "run_times": {"this_property": ["r²SCAN single point with electric field gradients (16 atoms, 192 k-points, spin-polarised): 38 s on 16 vCPUs (AMD EPYC).", "r²SCAN single point (16 atoms, 192 k-points, spin-polarised): 27 s on 16 vCPUs (AMD EPYC).", "Together these used 17 vCPU-minutes."]}}